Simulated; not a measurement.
{"formula": "HfMn2Pd8", "space_group": "C2/m", "property": "magnetic ground state among collinear orders", "method": {"name": "r²SCAN", "program": "dft", "known_error": "On metals of V to Ni other than oxides and halides in our tests, it told rightly whether a magnet has a net moment or is an antiferromagnet in 82 of 96, made strong magnets' net moments 14% too large on average, and gave moments to 13 of 22 that have no magnetic order. Its competing phases and elements may have used any of our builds. Put on one zero, their energies agreed within 0.13 meV per atom in nine of ten, but about one magnetic run in fifty ended in another state."}, "notes": ["The moments are spins alone, and a site's is that within a sphere whose radius is about 0.4 of its atom's shortest bond.", "A label such as Pd1 counts that element's sites, in the structure's order.", "The values with spin–orbit coupling rest on a further run, with no atom moved and the spins started along c. All the others leave it out.", "Plain r²SCAN's moments in the antiferromagnetic metals that we tested were about right where the measured ones are large, but 1 to 2 μB too high where those are about 2 μB or less. Plain r²SCAN also gives moments, small or large, to many metals that have no magnetic order."], "caution": "Some of these results are doubtful; see the notes after them.", "structure": {"cell": {"a": 14.096, "b": 3.994, "c": 6.226, "beta": 106.29}, "sites": [["Hf", "2a", 0, 0, 0], ["Mn", "4i", 0.2752, 0, 0.354], ["Pd", "4i", 0.0962, 0, 0.4577], ["Pd", "4i", 0.1817, 0, 0.9173], ["Pd", "4i", 0.3602, 0, 0.8109], ["Pd", "4i", 0.4557, 0, 0.2736]], "relaxed_in": "r²SCAN", "starting_structure": "a calculated one from the Alexandria database"}, "values": {"magnetic_order": "antiferromagnetic", "kind_of_order_is_decided_in_this_method": true, "net_moment_μB_per_formula_unit": 0.0, "site_moments_μB": {"Mn": [4.15, -4.15], "Pd1": [0.04, -0.04], "Pd3": [0.05, -0.05]}, "with_spin_orbit": {"sizes_of_spin_moments_μB": {"Mn": 4.15}}, "without_it_on_the_same_k_points": {"sizes_of_spin_moments_μB": {"Mn": 4.15}}, "list_of_orders": [{"order": "the ground state's order (spins opposed in all of the Mn–Mn pairs at 2.97 Å, all at 4.66 Å and none at 6.05 Å)", "energy_meV_per_magnetic_atom": -50}, {"order": "spins opposed in all of the Mn–Mn pairs at 2.97 Å, none at 4.66 Å and none at 6.05 Å", "energy_meV_per_magnetic_atom": -49}, {"order": "spins opposed in all of the Mn–Mn pairs at 2.97 Å, all at 4.66 Å and all at 6.05 Å", "energy_meV_per_magnetic_atom": -41}, {"order": "spins opposed in all of the Mn–Mn pairs at 2.97 Å, none at 4.66 Å and all at 6.05 Å", "energy_meV_per_magnetic_atom": -36}, {"order": "parallel spins", "energy_meV_per_magnetic_atom": 0}]}, "ground_state": {"method": "r²SCAN", "program": "dft", "energy_above_hull_meV_per_atom": 47}, "notes_on_the_results": {"notes": ["By their coarse meshes of k-points, the list's energies can be several meV off.", "Spins are opposed in all of the Mn–Mn pairs at 2.92 Å and in none at 3.99 Å. The spins form alternating (010) layers, 2.0 Å apart.", "This is the lowest state found from 12 collinear starts. The list's distances and energies, per Mn, are from rougher runs with fewer k-points, on the structure relaxed from parallel spins. With the two compared states relaxed and with the full k-points, this state lies 53 meV per Mn below parallel spins. The list leaves out further states, from −13.1 up."]}}